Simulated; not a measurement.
{"formula": "Ni3Ir3Ga2", "space_group": "Pmmm", "property": "electric field gradients and quadrupole couplings", "method": {"name": "r²SCAN", "program": "our DFT code", "known_error": "These runs use our DFT code's usual PAW data, as the ground state did."}, "notes": ["The gradients are for atoms at rest. Vzz is the tensor's principal value of largest size. A coupling is the size of eQVzz/h, for the isotope's tabulated quadrupole moment Q (Stone, IAEA, INDC(NDS)-0833, 2021). A site's number counts its element's sites in the structure's order.", "Spin–orbit coupling is left out, which can move the gradients at and beside Ir. In our tests it moved some heavy elements' by next to nothing, and Bi's in Bi₂Se₃ by over half.", "The gradients are those of the magnetic state, whose order, uneven filling of the orbitals or slight distortion can give a site a gradient or an asymmetry that the structure's symmetry forbids. Where it makes a site's atoms differ, the largest is given. An NQR line leaves out the hyperfine field of that order, which would split it.", "The remaining notes are on the crystal's structure and ground state.", "r²SCAN can give a metal moments that are too large, or that the real one lacks, and can choose the wrong order."], "caution": "Some of these results are doubtful; see the notes after them.", "values": {"sites": {"Ni1": {"Vzz_1e21_V_per_m2": 2.33, "asymmetry": 0.09, "isotope": "61Ni", "quadrupole_coupling_size_MHz": 9.11, "highest_NQR_line_MHz": 4.56}, "Ni2": {"Vzz_1e21_V_per_m2": 1.73, "asymmetry": 0.6, "isotope": "61Ni", "quadrupole_coupling_size_MHz": 6.76, "highest_NQR_line_MHz": 3.58}, "Ir1": {"Vzz_1e21_V_per_m2": -4.38, "asymmetry": 0.39, "Vzz_axis": "along a", "isotope": "191Ir", "quadrupole_coupling_size_MHz": 86.5, "highest_NQR_line_MHz": 44.3}, "Ir2": {"Vzz_1e21_V_per_m2": 1.13, "asymmetry": 0.45, "Vzz_axis": "along a", "isotope": "191Ir", "quadrupole_coupling_size_MHz": 22.2, "highest_NQR_line_MHz": 11.5}, "Ir3": {"Vzz_1e21_V_per_m2": -2.55, "asymmetry": 0.79, "Vzz_axis": "along b", "isotope": "191Ir", "quadrupole_coupling_size_MHz": 50.2, "highest_NQR_line_MHz": 27.6}, "Ga": {"Vzz_1e21_V_per_m2": -3.26, "asymmetry": 0.09, "isotope": "69Ga", "quadrupole_coupling_size_MHz": 13.5, "highest_NQR_line_MHz": 6.75}}}, "structure": {"cell": {"a": 4.164, "b": 4.177, "c": 5.855}, "sites": [["Ni", "1a", 0, 0, 0], ["Ni", "2s", 0.5, 0, 0.2407], ["Ir", "1c", 0, 0, 0.5], ["Ir", "1f", 0.5, 0.5, 0], ["Ir", "1h", 0.5, 0.5, 0.5], ["Ga", "2r", 0, 0.5, 0.2444]], "relaxed_in": "r²SCAN", "starting_structure": "a calculated one from the Alexandria database"}, "ground_state": {"method": "r²SCAN", "program": "our DFT code", "energy_above_hull_meV_per_atom": 48, "magnetic_order": "antiferromagnetic", "kind_of_order_is_decided_in_this_method": false}, "notes_on_the_results": {"notes": ["By Löwdin's projections in our DFT code, Ir1's d orbitals hold 8.12 electrons, and dxy + dx²−y² − (dxz + dyz)/2 − dz² is +0.06, with z along the axis of Vzz; Ir2's d orbitals hold 8.14 electrons, and dxy + dx²−y² − (dxz + dyz)/2 − dz² is −0.16, with z along the axis of Vzz; Ir3's d orbitals hold 8.10 electrons, and dxy + dx²−y² − (dxz + dyz)/2 − dz² is +0.01, with z along the axis of Vzz. These counts move charge from anions to cations, so they compare only between sites with like neighbours, and to about 0.03 electron. A positive imbalance makes Vzz more positive, but uneven p orbitals, which aren't counted, often outweigh it.", "The gradient at Ir1, Ir2 and Ir3 is less sure than the known error says.", "The gradient at Ni1 and Ni2 is less sure than the known error says. In our repeats of gradients over 0.3 × 10²¹ V/m² that passed our other checks, our DFT code's and VASP's sizes differed by over a quarter at 17 of 48 sites of Ni, against 4% of the sites of most other elements.", "At Ni1, Ni2 and Ga, a coarser mesh of k-points may change the gradient by up to a quarter, or by 0.04 × 10²¹ V/m² where it is small.", "The remaining notes are on the crystal's structure and ground state.", "The magnetic order is undecided, since the lowest states are too close to rank with confidence."]}, "run_times": {"this_property": ["Our DFT code, r²SCAN single point with electric field gradients (16 atoms, 936 k-points, spin-polarised): 62 s on 16 vCPUs (AMD EPYC).", "Our DFT code, r²SCAN single point with electric field gradients on a coarser k-mesh as a check (16 atoms, 420 k-points, spin-polarised): 84 s on 16 vCPUs (Intel Xeon).", "Our DFT code, r²SCAN single point (16 atoms, 420 k-points, spin-polarised): 48 s on 16 vCPUs (AMD EPYC).", "Together these used 52 vCPU-minutes."]}}